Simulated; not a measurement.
{"formula": "AuNb2Te4", "space_group": "P3m1", "property": "optical response and colour of a metal", "method": {"name": "r²SCAN+rVV10", "program": "dft", "known_error": "In our tests on 21 metals, its reflectance near 633 nm missed the measured one by 4 percentage points in the median, but by 19 to 28 in copper, TiN and AuAl₂, and in an earlier test by 38 in VN."}, "notes": ["The spectrum is that of independent particles, without local fields or spin–orbit coupling. The free electrons' damping isn't calculated, but taken as 0.1 eV. The transitions between bands are smeared by 0.1 eV, and their lifetimes, which would smooth peaks and dips, are left out.", "A reflectance is a flat surface's at normal incidence, and the colour is that of its mirror reflection in daylight. They and ε are means over polarisations. The film is free-standing and has that mean ε, and the sunlight is AM1.5G. The sphere is far smaller than the wavelength, and a value for a range is a mean over photon energy. The dip is the lowest clear local minimum from 390 to 750 nm, and its place is only rough.", "Local fields would change ε most for light polarised perpendicular to its layers.", "The lowest plasmon is taken as the first energy at which ε₁ rises through zero with an ε₂ under 2, or under 5 if that zero is sharp. The strongest peak of energy loss can lie far higher."], "caution": "The crystal's structure or ground state is in some doubt; see the notes after the results.", "values": {"unscreened_plasma_energy_of_free_electrons_eV": 2.35, "least_unscreened_plasma_energy_over_polarisations_eV": 1.97, "polarisation_of_plasmon_and_onset": "across c", "lowest_plasmon_eV": 0.62, "interband_onset_eV": null, "width_of_clear_window_above_plasmon_eV": 0.44, "reflectance_percent": {"450 nm": 38, "550 nm": 44, "633 nm": 44, "650 nm": 43}, "permittivity_at_633_nm": {"ε1": 18, "ε2": 12}, "dip_in_reflectance": {"wavelength_nm": 450, "reflectance_percent": 38}, "interband_ε2": {"0.5 eV": 2.2, "0.75 eV": 1.3, "1 eV": 0.62, "1.25 eV": 7.3, "1.5 eV": 9.1, "2 eV": 14, "3 eV": 12, "5 eV": 9.7}, "colour_CIELAB": {"L*": 72, "a*": -2, "b*": 6, "C*": 6}, "sunlight_absorbed_by_an_opaque_piece_percent": 60, "daylight_through_a_10_nm_film_percent": 27, "width_of_hyperbolic_range_eV": 0.0, "absorption_of_a_small_sphere_in_water_um2_per_um3": {"400 to 700 nm": 8.9, "700 to 1350 nm": 2.3}, "mean_interband_ε2_from_800_to_2500_nm": 4.1}, "structure": {"cell": {"a": 3.766, "c": 14.771}, "sites": [["Au", "1a", 0, 0, 0], ["Nb", "1a", 0, 0, 0.24], ["Nb", "1b", "1/3", "2/3", 0.7072], ["Te", "1a", 0, 0, 0.5868], ["Te", "1a", 0, 0, 0.8248], ["Te", "1b", "1/3", "2/3", 0.1214], ["Te", "1b", "1/3", "2/3", 0.3608]], "relaxed_in": "r²SCAN+rVV10", "starting_structure": "a guess, made by putting other elements into a structure that a learned potential had relaxed, and scaling its cell"}, "ground_state": {"method": "r²SCAN+rVV10", "program": "dft", "energy_above_hull_meV_per_atom": 105, "magnetic_order": "none", "kind_of_order_is_decided_in_this_method": false}, "notes_on_the_results": {"notes": ["The free electrons' plasma energy is 2.35 eV (2.5 across c and 2.0 along c). The plasmon is given for light polarised across c, where the crystal conducts best. With the transitions between bands, the lowest plasmon lies at 0.62 eV, where that polarisation's ε₁ rises through zero and ε₂, with the free electrons' part, is 3.4. With such a loss a zero counts only if its width is under a fifth of its energy, and this one's width is 0.12 eV, which depends on the assumed damping. By axis, the lowest plasmons are: 0.62 eV across c and none under 8 eV (a zero at 0.57 eV is too damped) along c.", "Up to 8 eV, the mean ε₂ of the transitions between bands has local peaks of 11 at 1.4 eV, 16 at 2.2 eV and 18 at 3.6 eV. For light polarised across c, the ε₂ of the transitions between bands is already over 1 at 0.3 eV, the lowest energy that is looked at, so no onset is given. But it falls under 1 higher up. Counting only energies below 5 eV, it stays there longest from 0.44 eV, and that stretch ends at 1.06 eV. It stays under 1 from the plasmon up to 1.06 eV, which is a clear window of 0.44 eV.", "At 633 nm, depending on the polarisation, it reflects 45% across c and 42% along c, a contrast of 3 points.", "Between 0.5 and 5 eV, a small sphere of it in water absorbs with its most prominent peak at 0.57 eV, where its cross-section for each volume is 12 μm² per μm³ and ε is −3.1 + 4.1i for the polarisation that absorbs most. By 5 eV that cross-section has risen further, to 60. The sphere's plasmon needs ε₁ near −3.5 and a small ε₂.", "From 6.55 eV to 8 eV, the highest that is looked at, ε₁ is negative for one polarisation and positive for another, and that is the widest of several such stretches. But to count as hyperbolic it has to be larger in size than ε₂ in both, and no such range is 0.05 eV wide. Within that stretch it comes nearest at 7.28 eV, where ε is 1.5 + 4.9i across c and −3.2 + 5.5i along c.", "The remaining notes are on the crystal's structure and ground state.", "The magnetic order is undecided, since the lowest states are too close to rank with confidence."]}, "run_times": {"this_property": ["r²SCAN+rVV10 single point with independent-particle optics (7 atoms, 432 k-points, 116 bands, k·p interpolation between the k-points): 77 s on 4 vCPUs (AMD EPYC)."]}}